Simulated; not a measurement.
{"formula": "CaIrF5", "space_group": "C2/c", "property": "orbital make-up of the electronic states", "method": {"name": "r²SCAN, with Löwdin's projections of the states", "program": "our DFT code", "known_error": "In our tests on 61 crystals, our DFT code and VASP agreed within 0.05 eV on a centre and 1 point on a share nine times in ten, but another choice of orbitals often changes a share by 10 to 60% of itself, and typically moves a centre by 0.1 eV, or by 0.3 for an early metal's d and 0.7 for a metal's p."}, "notes": ["Our DFT code projects the states on free atoms' orbitals, made orthogonal by Löwdin's method, and our own script averages over energy, so counts and shares are approximate.", "A shell's centre is the mean energy of the middle 80% of its filled states, over all its element's atoms, and its marks are the means around their 10% and 90% points. Its count includes its share of the bonds, so a formally empty shell has one too.", "What a shell has below the lowest energy that is counted, as in the 2s bands of N, O and F, is left out, so its count can be short.", "Energies are from the valence-band top, and states are counted down to −12 eV. A shell may have gaps between its marks, so its centre is a mean and needn't be a level. Weight in a distant band can pull a mark far out, and the centre too.", "The shares of the highest filled and the lowest empty state are means over any states that are degenerate with them. Those within 0.3 eV can differ, since a flatter band nearby can outweigh that state.", "The rest of the states lies in shells that aren't named, such as most elements' outer s, or in no orbital, as between the atoms. Most metals' empty p shells aren't projected on, so their neighbours' counts and shares take in part of that weight.", "The empty d shell of Ca is projected on for the shares, and not for the counts.", "The d shell of Ca is wide enough to take in part of the neighbours' states, so its weight in the filled states can be too high.", "These states are calculated without spin–orbit coupling, which would split Ir 5d.", "The remaining notes are on the crystal's structure and ground state.", "In our tests on compounds of Rh, Ir, Pd, Pt or Au with oxygen or a halogen, the gap in r²SCAN was typically 30 to 50% narrower than HSE06's, which may itself be too wide.", "With spin–orbit coupling a gap in r²SCAN is usually too narrow, so it needn't be nearer the real one than the gap without."], "values": {"filled_shells": {"Ir 5d": {"electrons_per_atom": 6.9, "centre_eV": -2.12, "lower_mark_eV": -7.2, "upper_mark_eV": -0.2}, "F 2p": {"electrons_per_atom": 5.7, "centre_eV": -5.35, "lower_mark_eV": -7.4, "upper_mark_eV": -3.6}}, "shares_within_0.3_eV_of_the_valence_band_top_percent": {"Ir 5d": 75, "F 2p": 24, "Ca 3d": 1, "the rest": 1}, "shares_within_0.3_eV_of_the_conduction_band_bottom_percent": {"Ir 5d": 73, "F 2p": 14, "Ca 3d": 1, "the rest": 11}, "shares_of_the_highest_filled_state_percent": {"Ir 5d": 73, "F 2p": 26, "the rest": 1}, "shares_of_the_lowest_empty_state_percent": {"Ir 5d": 74, "F 2p": 12, "Ca 3d": 2, "the rest": 12}}, "structure": {"cell": {"a": 9.143, "b": 6.671, "c": 7.604, "beta": 114.36}, "sites": [["Ca", "4e", 0, 0.4636, 0.25], ["Ir", "4a", 0, 0, 0], ["F", "4e", 0, 0.1018, 0.25], ["F", "8f", 0.01, 0.2995, 0.9721], ["F", "8f", 0.2378, 0.0259, 0.6238]], "relaxed_in": "r²SCAN", "starting_structure": "a calculated one from the Alexandria database"}, "ground_state": {"method": "r²SCAN", "program": "our DFT code", "energy_above_hull_meV_per_atom": 57, "magnetic_order": "none"}, "run_times": {"this_property": ["Our DFT code, r²SCAN single point with density of states, 2 runs (14 atoms, 100 k-points, 968-point k-mesh for the density of states): 23 to 24 s each on 16 vCPUs (AMD EPYC).", "Of these, the runs added for the analysis of the shells (methods run: r²SCAN) used 6.1 vCPU-minutes.", "Of these, the runs added for the analysis of the band edges (methods run: r²SCAN) used 6.4 vCPU-minutes.", "A calculation may also rest on runs that weren't added for it."]}}